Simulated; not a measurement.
{"formula": "K2Mn(SO4)2·2H2O", "space_group": "P-1", "property": "the gap and the moments in a hybrid functional", "method": {"name": "a hybrid functional, starting from the crystal as relaxed in r²SCAN+U (U = 1.7 eV on Mn)", "program": "dft", "settings": {"hybrid": "r2SCAN0"}, "run_in": "r²SCAN0", "as_run": ["The DFT code calculated the crystal as relaxed in r²SCAN+U, with no atom moved and in its magnetic order, in r²SCAN0, which has 25% exact exchange at every range, with the rest of exchange and correlation from r²SCAN."], "in_general": "Bands and any moments are made self-consistent in the hybrid from the ground state's magnetic order, with atoms held and without spin–orbit coupling. The less a crystal screens, the more exact exchange it needs. In our tests against 125 nonmagnetic solids' measured gaps, HSE06 was mostly nearer where PBE0 gave under 5 eV, which averaged 0.5 too wide. PBE0 was nearer above. Beyond 6.5 eV both fell short. The DFT code gives the levels and the moments, and our own scripts find the band edges among them."}, "notes": ["The DFT code calculated the crystal as relaxed in r²SCAN+U, with no atom moved and in its magnetic order, in r²SCAN0, which has 25% exact exchange at every range, with the rest of exchange and correlation from r²SCAN."], "values": {"band_gap_by_r²SCAN0_in_eV": 7.11}, "structure": {"cell": {"a": 6.543, "b": 7.312, "c": 10.693, "alpha": 72.76, "beta": 74.07, "gamma": 69.93}, "sites": [["K", "2i", 0.2102, 0.249, 0.0994], ["K", "2i", 0.2635, 0.733, 0.43], ["Mn", "2i", 0.2465, 0.0321, 0.7496], ["H", "2i", 0.1616, 0.4315, 0.7173], ["H", "2i", 0.2638, 0.6563, 0.8612], ["H", "2i", 0.3694, 0.6769, 0.7082], ["H", "2i", 0.3659, 0.3355, 0.7923], ["S", "2i", 0.2559, 0.7748, 0.075], ["S", "2i", 0.2679, 0.2274, 0.4138], ["O", "2i", 0.0746, 0.3693, 0.36], ["O", "2i", 0.1113, 0.8752, 0.1846], ["O", "2i", 0.142, 0.6585, 0.0417], ["O", "2i", 0.1903, 0.1068, 0.5468], ["O", "2i", 0.235, 0.7271, 0.7721], ["O", "2i", 0.2931, 0.3187, 0.729], ["O", "2i", 0.3087, 0.9327, 0.9558], ["O", "2i", 0.3929, 0.087, 0.323], ["O", "2i", 0.4165, 0.3324, 0.4255], ["O", "2i", 0.4646, 0.6446, 0.1184]], "relaxed_in": "r²SCAN+U (U = 1.7 eV on Mn)", "starting_structure": "a measured one from the Crystallography Open Database"}, "notes_on_the_results": {"notes": ["Band gap (r²SCAN0): 7.11 eV, indirect, from the zone-boundary point k = (0.5, 0.5, 0) to Γ. The least direct gap is 7.29 eV, at Γ. r²SCAN+U's own gap is 4.80 eV, and its least direct gap is 4.99 eV. Here k is in the reciprocal axes of the conventional cell.", "Moments in r²SCAN0: Mn 4.33 (4.29 before) μB, with a net moment of 0.00 μB per formula unit."]}, "run_times": {"this_calculation": ["r²SCAN0 single point with band energies (38 atoms, 18 k-points, bands at 7 k-points, spin-polarised): 3.6 min on 16 vCPUs (AMD EPYC)."]}}